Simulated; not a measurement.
{"formula": "Tb3Si2S8I", "space_group": "C2/c", "property": "electric field gradients and quadrupole couplings", "method": {"name": "r²SCAN", "program": "our DFT code", "known_error": "In our tests on 74 crystals, 83 quadrupole couplings of various elements lay typically 10% from the measured ones, and within 25% four times in five, though small ones can be far off."}, "notes": ["The gradients are for atoms at rest. Vzz is the tensor's principal value of largest size. A coupling is the size of eQVzz/h, for the isotope's tabulated quadrupole moment Q (Stone, IAEA, INDC(NDS)-0833, 2021). A site's number counts its element's sites in the structure's order.", "Spin–orbit coupling is left out, which can move the gradients at and beside I. In our tests it moved some heavy elements' by next to nothing, and Bi's in Bi₂Se₃ by over half.", "Any hyperfine field from the 4f moments of Tb is left out.", "The remaining notes are on the crystal's structure and ground state.", "Tb is calculated as trivalent, with its 4f electrons held in the core, so their moment and levels are left out. Its PAW file is pslibrary's, regenerated with an added f projector that was set by agreement with VASP.", "The gap in r²SCAN is usually too narrow, but the 4f levels that are left out, above all Pr's and Tb's, can really lie inside a wide gap, and make the real one narrower still.", "With spin–orbit coupling a gap in r²SCAN is usually too narrow, so it needn't be nearer the real one than the gap without.", "The ground state's values with spin–orbit coupling are our DFT code's without it, plus the changes that VASP finds in r²SCAN, since our DFT code can't add it with our PAW files that hold 4f electrons in the core."], "caution": "Some of these results are doubtful; see the notes after them.", "values": {"sites": {"Tb1": {"Vzz_1e21_V_per_m2": null}, "Tb2": {"Vzz_1e21_V_per_m2": null}, "Si": {"Vzz_1e21_V_per_m2": -1.06, "asymmetry": 0.25}, "S1": {"Vzz_1e21_V_per_m2": 8.75, "asymmetry": 0.39, "isotope": "33S", "quadrupole_coupling_size_MHz": 14.7, "highest_NQR_line_MHz": 7.53}, "S2": {"Vzz_1e21_V_per_m2": 9.22, "asymmetry": 0.26, "isotope": "33S", "quadrupole_coupling_size_MHz": 15.5, "highest_NQR_line_MHz": 7.82}, "S3": {"Vzz_1e21_V_per_m2": 8.08, "asymmetry": 0.23, "isotope": "33S", "quadrupole_coupling_size_MHz": 13.6, "highest_NQR_line_MHz": 6.84}, "S4": {"Vzz_1e21_V_per_m2": 6.8, "asymmetry": 0.52, "isotope": "33S", "quadrupole_coupling_size_MHz": 11.4, "highest_NQR_line_MHz": 5.96}, "I": {"Vzz_1e21_V_per_m2": -23.9, "asymmetry": 0.16, "Vzz_axis": "at 90° to its shortest bond (to Tb)", "isotope": "127I", "quadrupole_coupling_size_MHz": 398, "highest_NQR_line_MHz": 119}}}, "structure": {"cell": {"a": 15.743, "b": 7.649, "c": 10.665, "beta": 99.41}, "sites": [["Tb", "4e", 0, 0.1143, 0.25], ["Tb", "8f", 0.2014, 0.3745, 0.6802], ["Si", "8f", 0.158, 0.0383, 0.0241], ["S", "8f", 0.0682, 0.1641, 0.5319], ["S", "8f", 0.1432, 0.2514, 0.1442], ["S", "8f", 0.147, 0.0982, 0.829], ["S", "8f", 0.2178, 0.4332, 0.4131], ["I", "4e", 0, 0.5199, 0.25]], "relaxed_in": "r²SCAN", "starting_structure": "a measured one from the Crystallography Open Database"}, "ground_state": {"method": "r²SCAN", "program": "our DFT code", "energy_above_hull_meV_per_atom": 13, "magnetic_order_without_4f_moments": "none"}, "notes_on_the_results": {"notes": ["In 10²¹ V/m², Vzz comes out as −9.85 (asymmetry 0.56) at Tb1 and −7.63 (asymmetry 0.87) at Tb2. That isn't given as a value, since the 4f electrons are frozen as a round shell, which leaves out their own gradient.", "By Löwdin's projections, I's p orbital along the axis of Vzz holds 1.89 electrons, and the two across it 1.71 each on average. These counts move charge from anions to cations, so they compare only between sites with like neighbours, and to about 0.03 electron. In our tests an imbalance of under 0.2 electron followed the gradient poorly.", "Where the asymmetry is near 1, Vzz's sign and axis say little.", "The remaining notes are on the crystal's structure and ground state.", "The ground state's band edges weren't searched for again with spin–orbit coupling, so its gap with that may be too wide."]}, "run_times": {"this_property": ["Our DFT code, r²SCAN single point with electric field gradients (28 atoms, 72 k-points): 19 s on 16 vCPUs (AMD EPYC).", "Our DFT code, r²SCAN single point (28 atoms, 72 k-points): 28 s on 16 vCPUs (AMD EPYC).", "Together these used 13 vCPU-minutes."]}}